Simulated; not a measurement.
{"material": "amorphous Ti₅₀La₂₈Ge₁₃Ta₉ oxide", "family": "optical oxide films and glasses", "design": {"base": "Ti", "second": "Ta", "second_percent": 9, "third": "La", "third_percent": 28, "fourth": "Ge", "fourth_percent": 13}, "nominal_atomic_percent": {"Ge": 4.48, "La": 9.64, "O": 65.58, "Ta": 3.1, "Ti": 17.21}, "method": "One cell of this glass, which learned potentials quenched from the melt and DFT then relaxed. One cell's values scatter about the glass's. Springs kept the hot anions from pairing. So fast a quench leaves more disorder than a real glass has, and the composition may really crystallise or unmix. VASP then calculated the cells in r²SCAN+rVV10 at one k-point, without spin. A cell counts as relaxed if no force is over 0.15 eV/Å. A learned potential proposes how the ions follow a strain or a field, and directions in which it slides are pinned. That can leave one cell's modulus a fifth too high. The moduli are Voigt's averages, an upper bound. Neighbours are counted within 1.32 times the cation's usual distance to its three nearest anions, and their means are over the cations. The mean bond length averages each kind of bond's median. The formation energy is from the elements' crystals and molecules, whose runs had their own cutoff and k-meshes, with no correction. The electrons' responses are plain r²SCAN's. The spectrum is of independent electrons on a finer mesh, with the empty bands raised by HSE06's shift. Tauc's line is fitted where α is 30,000 to 200,000 per cm, and no gap is given where it ends well below the cells' lowest transitions. The index is at 633 nm, from ε∞ in a finite field, with that spectrum's dispersion.", "check_against_measurements": {"summary": "Against measurements on dense films and bulk glasses of oxides and oxynitrides, this method's mean error, and its root-mean-square error in a change, were: density 1% low and 5% (45 cases); Young's modulus 18% low and 21% (29 cases); index 1% high and 3% (34 cases); dielectric constant κ 3% low and 37% (76 cases); Tauc gap 13% low and 23% (31 cases, and 1 with no value). Over amorphous materials of all sorts, they were 1% high and 2% for 50 bond lengths, and 1% high and 13% for 53 coordination numbers. No formation energy or thermal conductivity was compared.", "properties": {"density": {"bar": "met", "least_change_taken_as_resolved": "12%"}, "Young's modulus": {"bar": "missed, with an error in a change of 21% (23% among films), against a bar of 11% and 64% for predicting no change", "least_change_taken_as_resolved": "26%"}, "refractive index": {"bar": "missed, with an error in a change of 4.1% among films, against a bar of 3.5% and 19% for predicting no change", "least_change_taken_as_resolved": "7%"}, "dielectric constant κ": {"bar": "missed, with an error in a change of 37% (45% among films), against a bar of 15% and 90% for predicting no change", "least_change_taken_as_resolved": "57%"}, "Tauc gap": {"bar": "missed, with an error in a change of 23%, against a bar of 9% and 39% for predicting no change", "least_change_taken_as_resolved": "26%"}, "mean bond length": {"bar": "missed, with an error in a change of 2.7% among films, against a bar of 2% and 22% for predicting no change", "least_change_taken_as_resolved": "4%"}, "mean coordination number": {"bar": "missed, with an error in a change of 13% (15% among films), against a bar of 10% and 69% for predicting no change", "least_change_taken_as_resolved": "17%"}}}, "atoms_in_the_cell": {"Ge": 4, "La": 11, "O": 68, "Ta": 3, "Ti": 18}, "density_g_per_cm3": 5.236, "youngs_modulus_gpa": 84.664, "mean_coordination": 6.0, "mean_bond_length_angstrom": 2.154, "formation_energy_ev_per_atom": -3.292, "static_dielectric_constant": 23.618, "refractive_index": 2.15, "tauc_gap_ev": 4.455, "bulk_modulus_gpa": 79.507, "shear_modulus_gpa": 32.008, "electronic_dielectric_constant": 4.427, "hse06_gap_between_levels_at_gamma_ev": 4.239, "failures": [], "structure_from_the_learned_potential": {"cubic_cell_side_angstrom": 11.113, "positions_angstrom": {"Ge": [[0.36, 10.701, 6.542], [9.661, 1.475, 4.43], [1.853, 1.76, 3.644], [7.588, 2.086, 6.707]], "La": [[8.773, 5.032, 4.68], [10.932, 1.339, 9.9], [4.264, 4.278, 9.16], [2.795, 9.239, 4.319], [4.854, 4.311, 5.317], [8.627, 10.461, 1.283], [6.967, 7.22, 10.214], [3.87, 0.906, 6.983], [1.304, 5.673, 2.882], [6.998, 3.304, 1.9], [3.435, 7.923, 0.555]], "O": [[5.684, 7.876, 4.886], [0.13, 4.539, 4.63], [8.68, 0.23, 3.616], [7.517, 9.749, 5.266], [2.022, 9.054, 2.02], [5.865, 7.823, 1.042], [8.942, 7.732, 5.536], [9.996, 6.312, 2.902], [8.545, 6.865, 8.269], [0.318, 1.856, 4.632], [10.871, 9.554, 0.591], [9.408, 2.873, 3.158], [2.733, 2.476, 4.984], [1.937, 10.864, 5.86], [6.027, 8.181, 7.661], [4.423, 6.851, 9.715], [7.055, 5.988, 6.197], [10.708, 0.945, 1.656], [9.955, 0.085, 5.672], [2.773, 7.98, 6.815], [2.658, 3.032, 10.837], [6.314, 1.179, 5.963], [8.412, 1.288, 8.014], [6.784, 3.55, 7.135], [5.201, 4.167, 0.615], [8.951, 7.92, 0.363], [4.077, 1.85, 1.554], [8.242, 5.412, 0.759], [1.442, 2.939, 2.396], [4.605, 10.48, 5.274], [5.792, 1.264, 3.43], [0.123, 3.705, 9.828], [1.593, 0.333, 0.18], [1.118, 7.159, 0.222], [9.274, 2.794, 0.465], [6.764, 3.964, 3.973], [8.651, 8.739, 2.946], [2.075, 5.421, 9.099], [9.041, 11.104, 10.17], [10.971, 9.872, 3.468], [0.46, 0.288, 8.091], [5.862, 9.889, 2.857], [8.821, 2.529, 5.55], [4.064, 3.068, 7.234], [3.694, 4.411, 3.113], [8.9, 4.23, 9.171], [10.755, 8.566, 9.011], [6.485, 5.245, 9.176], [10.553, 6.002, 10.007], [4.476, 5.862, 7.238], [2.663, 5.382, 0.826], [2.255, 0.223, 3.022], [5.99, 0.119, 8.349], [8.526, 9.414, 7.739], [9.346, 4.691, 6.9], [7.178, 6.556, 3.052], [2.37, 5.095, 5.793], [10.886, 9.042, 6.202], [4.026, 7.533, 2.866], [1.348, 7.317, 4.598], [3.91, 9.31, 9.088], [4.302, 10.576, 0.472], [6.751, 9.735, 10.188], [6.764, 0.916, 0.97], [11.048, 4.534, 1.116], [3.924, 1.003, 9.51], [0.537, 3.461, 7.308], [0.05, 6.457, 7.279]], "Ta": [[7.804, 10.712, 8.804], [9.419, 9.464, 4.587], [4.293, 7.536, 7.968]], "Ti": [[3.104, 1.266, 0.03], [7.661, 5.091, 7.819], [10.712, 7.951, 10.704], [4.978, 10.512, 9.802], [5.776, 7.9, 2.878], [3.642, 3.83, 1.421], [10.606, 4.751, 8.227], [6.999, 7.881, 6.034], [6.175, 10.955, 4.609], [8.639, 6.973, 2.047], [1.244, 5.199, 10.607], [1.578, 6.686, 6.229], [5.35, 0.39, 1.874], [0.843, 10.379, 1.837], [9.534, 4.525, 10.884], [1.202, 3.597, 5.675], [9.842, 7.931, 7.563], [10.626, 2.763, 1.824]]}}, "structure_relaxed_by_dft": {"cubic_cell_side_angstrom": 11.099, "positions_angstrom": {"Ge": [[0.384, 10.693, 6.477], [9.635, 1.484, 4.397], [1.86, 1.751, 3.64], [7.623, 2.106, 6.711]], "La": [[8.764, 5.03, 4.65], [10.913, 1.352, 9.813], [4.309, 4.256, 9.16], [2.944, 9.199, 4.294], [4.876, 4.306, 5.328], [8.644, 10.435, 1.282], [6.977, 7.238, 10.174], [3.802, 0.901, 7.023], [1.284, 5.768, 2.831], [6.966, 3.217, 1.938], [3.445, 7.916, 0.544]], "O": [[5.608, 7.845, 4.888], [0.152, 4.576, 4.602], [8.607, 0.236, 3.613], [7.471, 9.715, 5.259], [2.028, 9.014, 2.041], [5.921, 7.844, 1.063], [8.908, 7.707, 5.515], [9.962, 6.336, 2.86], [8.543, 6.857, 8.244], [0.312, 1.865, 4.597], [10.89, 9.528, 0.574], [9.375, 2.889, 3.134], [2.731, 2.463, 4.998], [1.944, 10.8, 5.753], [6.027, 8.155, 7.648], [4.442, 6.848, 9.734], [7.02, 5.967, 6.18], [10.695, 0.929, 1.718], [9.943, 0.08, 5.629], [2.769, 7.959, 6.818], [2.613, 3.059, 10.817], [6.367, 1.182, 5.957], [8.468, 1.298, 8.011], [6.776, 3.539, 7.172], [5.204, 4.096, 0.621], [8.943, 7.926, 0.351], [4.041, 1.829, 1.551], [8.226, 5.412, 0.745], [1.468, 2.938, 2.378], [4.62, 10.469, 5.398], [5.719, 1.252, 3.438], [0.127, 3.713, 9.797], [1.553, 0.358, 0.167], [1.109, 7.12, 0.278], [9.286, 2.772, 0.448], [6.777, 3.914, 4.004], [8.509, 8.718, 2.939], [2.118, 5.452, 9.107], [9.05, 11.092, 10.156], [10.863, 9.811, 3.388], [0.584, 0.345, 8.003], [5.666, 9.841, 2.938], [8.858, 2.554, 5.554], [4.058, 3.056, 7.237], [3.741, 4.379, 3.128], [8.904, 4.224, 9.147], [10.764, 8.559, 9.001], [6.503, 5.25, 9.181], [10.55, 5.996, 9.988], [4.487, 5.85, 7.247], [2.682, 5.381, 0.841], [2.258, 0.204, 3.006], [5.995, 0.205, 8.375], [8.512, 9.406, 7.731], [9.321, 4.704, 6.875], [7.149, 6.479, 3.067], [2.389, 5.116, 5.777], [10.836, 9.036, 6.18], [4.019, 7.41, 2.82], [1.384, 7.363, 4.578], [3.935, 9.321, 9.046], [4.262, 10.534, 0.466], [6.737, 9.736, 10.168], [6.725, 0.84, 1.013], [11.032, 4.522, 1.105], [3.918, 1.04, 9.518], [0.531, 3.5, 7.279], [0.044, 6.468, 7.259]], "Ta": [[7.8, 10.724, 8.792], [9.363, 9.445, 4.578], [4.283, 7.524, 7.98]], "Ti": [[3.059, 1.299, 0.032], [7.656, 5.095, 7.8], [10.708, 7.931, 10.697], [4.98, 10.53, 9.807], [5.761, 7.818, 2.884], [3.635, 3.833, 1.444], [10.579, 4.771, 8.212], [6.96, 7.851, 6.014], [6.144, 10.958, 4.642], [8.578, 6.977, 2.032], [1.263, 5.173, 10.592], [1.572, 6.692, 6.203], [5.277, 0.344, 1.901], [0.845, 10.345, 1.854], [9.518, 4.519, 10.882], [1.224, 3.628, 5.652], [9.838, 7.942, 7.552], [10.628, 2.751, 1.823]]}}, "run_times": ["melt and quench on the learned potential PET-MAD-S 1.6 (with VASP's single points, to correct its pressure), 6 runs (96 to 104 atoms): 9,037 to 14,519 s each on 4 vCPUs (AMD EPYC).", "r²SCAN+rVV10 relaxation in VASP, 6 runs (96 to 104 atoms): 1,707 to 3,085 s each on 16 vCPUs (AMD EPYC, Intel Xeon).", "r²SCAN response to a field in VASP, 4 runs (99 to 104 atoms): 1,836 to 4,174 s each on 16 vCPUs (AMD EPYC, Intel Xeon).", "r²SCAN+rVV10 force constants in VASP, 4 runs (99 to 104 atoms): 1,896 to 4,065 s each on 16 vCPUs (AMD EPYC).", "r²SCAN+rVV10 elastic constants in VASP, 6 runs (96 to 104 atoms): 2,926 to 6,471 s each on 16 vCPUs (AMD EPYC, Intel Xeon).", "HSE06 levels in VASP, 4 runs (99 to 104 atoms): 252 to 521 s each on 16 vCPUs (AMD EPYC, Intel Xeon).", "r²SCAN optical spectrum in VASP, 4 runs (99 to 104 atoms): 673 to 1,876 s each on 16 vCPUs (AMD EPYC, Intel Xeon)."]}